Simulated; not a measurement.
{"formula": "Sr6PdP", "space_group": "C2/m", "property": "one free layer's structure and bands, and the energy to peel it off the crystal", "method": {"name": "r²SCAN+rVV10", "program": "dft", "known_error": "In our tests its exfoliation energies lay within the wide scatter of measurements for three crystals and 35% under the one measurement for a fourth, and of gapless layers only graphene has been compared, whose work function it put 0.3 eV too low."}, "notes": ["The layer's values leave out spin–orbit coupling.", "The layer was relaxed with about 14 Å of vacuum between its images, keeping its symmetry, and wasn't tested for distortions or unstable vibrations. Its cell is converged to about 0.3% by its stress, with any steps made between relaxations in fixed cells.", "The space group and the ground state are the bulk crystal's, as are the sizes of the errors in the later notes, though their warnings about the method hold for the layer too.", "The remaining notes are on the crystal's structure and ground state.", "r²SCAN+rVV10 can give a metal moments that are too large, or that the real one lacks, and can choose the wrong order."], "caution": "Some of these results are doubtful; see the notes after them.", "values": {"exfoliation_energy_meV_per_Å2": 50.3, "exfoliation_energy_meV_per_atom": 337, "layer_band_gap_eV": 0.0, "layer_states_at_fermi_level_per_eV_per_atom": 1.11, "layer_work_function_eV": 2.55, "layer_magnetic_order": null, "layer_thickness_between_outermost_nuclei_Å": 3.88, "layer_strain_when_freed_percent": {"least": -2.1, "greatest": 3.9}, "layer_spacing_in_the_crystal_Å": 6.52, "shortest_contact_between_layers_Å": 4.43}, "structure": {"free_layer": {"layer_group_in_its_standard_setting": "cmmm", "cell": {"a": 7.521, "b": 7.521, "gamma": 105.44}, "columns": ["element", "x", "y", "height_Å"], "atoms": [["Sr", 0.2469, 0.2469, -1.939], ["Sr", 0.7531, 0.7531, -1.939], ["Sr", 0.2513, 0.7487, 0.0], ["Sr", 0.7487, 0.2513, 0.0], ["Sr", 0.2469, 0.2469, 1.939], ["Sr", 0.7531, 0.7531, 1.939], ["Pd", 0.0, 0.0, 0.0], ["P", 0.5, 0.5, 0.0]], "relaxed_in": "r²SCAN+rVV10"}, "bulk_crystal": {"cell": {"a": 7.542, "b": 13.03, "c": 7.502, "beta": 108.66}, "sites": [["Sr", "4i", 0.2497, 0, 0.7427], ["Sr", "8j", 0.2469, 0.3423, 0.7509], ["Pd", "2a", 0, 0, 0], ["P", "2d", 0, 0.5, 0.5]], "relaxed_in": "r²SCAN+rVV10", "starting_structure": "a calculated one from the Alexandria database"}}, "ground_state": {"method": "r²SCAN+rVV10", "program": "dft", "energy_above_hull_meV_per_atom": 76, "magnetic_order": "ferromagnetic", "kind_of_order_is_decided_in_this_method": false}, "notes_on_the_results": {"notes": ["Those differ slightly, which adds to the error of any difference between the runs, and can by itself fail a check.", "The crystal's moments died in the free layer, and its values are without them. But its runs passed through a lower state on the way, so it may well be magnetic, and no order is given.", "The shortest contact between the crystal's layers is Sr–Sr, which may be partly a chemical bond, unlike those in the van der Waals crystals of our tests.", "The remaining notes are on the crystal's structure and ground state.", "The magnetic order is undecided, since no order with opposed spins was tried."]}, "run_times": {"this_property": ["r²SCAN+rVV10 single point, 5 runs (8 atoms, 640 k-points, spin-polarised): 2.1 to 3.5 min each on 16 vCPUs (AMD EPYC), summing to 15 min.", "r²SCAN+rVV10 single point (8 atoms, 64 k-points, spin-polarised, cell with vacuum): 2.5 min on 16 vCPUs (AMD EPYC).", "r²SCAN+rVV10 single point (8 atoms, 64 k-points, cell with vacuum): 56 s on 4 vCPUs (AMD EPYC).", "r²SCAN+rVV10 relaxation in a fixed cell, 11 runs (8 atoms, 64 k-points, cell with vacuum): from 44 s (2 steps) to 7.1 min (spin-polarised, 3 steps) on 16 vCPUs (AMD EPYC), summing to 46 min.", "r²SCAN+rVV10 single point with band energies (8 atoms, 64 k-points, bands at 68 k-points, cell with vacuum): 33 s on 16 vCPUs (AMD EPYC).", "Together these used 17 vCPU-hours."]}}